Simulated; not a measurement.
{"formula": "Zr5CuPb3", "space_group": "P6_3/mcm", "property": "plasma frequency and Fermi velocity", "method": {"name": "r²SCAN", "program": "The DFT code and BoltzTraP2 26.3.1", "known_error": "In our tests on 28 metals, its plasma frequencies missed the measured ones by 13% in the median and were mostly too high, most of all in the magnets Fe and FeSn, at 1.7 and 2.6 times the measured."}, "notes": ["BoltzTraP2 interpolated the bands from 324 irreducible k-points. The sums over the Fermi surface are at 300 K, without spin–orbit coupling. The plasma frequency is Drude's, unscreened. All electrons are taken to have one mean free path λ, which isn't calculated. Correlations that make electrons heavier are left out."], "values": {"plasma_frequency_eV": 2.69, "rms_fermi_velocity_1e5_m_per_s": 2.95, "resistivity_times_mean_free_path_1e-16_ohm_m2": 21.4, "lowest_plasma_frequency_eV": 1.67, "highest_plasma_frequency_eV": 4.01, "resistivity_times_mean_free_path_along_best_axis_1e-16_ohm_m2": 10.4, "resistivity_times_mean_free_path_along_worst_axis_1e-16_ohm_m2": 45.5}, "structure": {"cell": {"a": 8.75, "c": 5.93}, "sites": [["Zr", "4d", "1/3", "2/3", 0], ["Zr", "6g", 0.2565, 0, 0.25], ["Cu", "2b", 0, 0, 0], ["Pb", "6g", 0.6126, 0, 0.25]], "relaxed_in": "r²SCAN", "starting_structure": "a calculated one from the Materials Project"}, "ground_state": {"method": "r²SCAN", "program": "dft", "energy_above_hull_meV_per_atom": 0, "magnetic_order": "none"}, "notes_on_the_results": {"notes": ["The plasma frequency is 1.67 eV in the ab plane and 4.01 along c, with a root mean square of 2.69. On their own k-mesh, these sums have 0.69 states per eV and atom at the Fermi level.", "The resistivity times λ is 45.5 × 10⁻¹⁶ Ω m² in the ab plane and 10.4 along c, with a harmonic mean of 21.4."]}, "run_times": {"this_property": ["r²SCAN single point with band energies, 7 runs (18 atoms, 175 k-points): from 14 s (bands at 30 k-points) to 58 s (bands at 320 k-points) on 16 vCPUs (AMD EPYC), summing to 3.9 min.", "BoltzTraP2, band interpolation and Boltzmann transport, 4 runs (18 atoms, 12 bands): from 3 s (30 irreducible k-points) to 5 s (324 irreducible k-points) on 4 vCPUs (AMD EPYC), summing to 16 s.", "Together these used 63 vCPU-minutes."]}}